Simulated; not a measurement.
{"formula": "Cu2Mn3Cr(PO4)6", "space_group": "P1", "property": "effective masses", "method": {"name": "r²SCAN+U without spin–orbit coupling or phonons, as the bare bands' conductivity masses, averaged over each edge's carriers at 300 K", "program": "The DFT code and BoltzTraP2 26.3.1"}, "notes": ["A carrier's mass is the harmonic mean over directions.", "The distance to the next band is the least at one k-point, among the states within 0.1 eV of the edge.", "A density-of-states mass is that of one band with both spins which would hold as many carriers.", "The moments are held in their order, which a real crystal may have lost at 300 K. Another order, even of nearly the same energy, can halve or double a heavy mass.", "These masses can depend strongly on the U, and with the same U two codes differed by a quarter in one of our tests. Real carriers in such a crystal may hop as small polarons, which are left out.", "Coordinates of k are in the reciprocal axes of the conventional cell.", "The remaining notes are on the crystal's structure and ground state.", "r²SCAN binds monovalent Cu in oxides too weakly against divalent Cu and the metal, by about 0.1 eV for each Cu atom in our test against measurement. So it makes Cu₂O unstable against CuO and Cu, though the real one is stable.", "r²SCAN+U can choose the wrong magnetic order, or give one to a crystal that really has none.", "With a U, an order of the d orbitals can distort a crystal far more than it really does."], "caution": "Some of these results are doubtful; see the notes after them.", "structure": {"cell": {"a": 8.203, "b": 8.263, "c": 8.422, "alpha": 117.86, "beta": 91.93, "gamma": 118.6}, "sites": [["Cu", "1a", 0, 0, 0], ["Cu", "1a", 0.4962, 0.9912, 0.4867], ["Mn", "1a", 0.1326, 0.7023, 0.8394], ["Mn", "1a", 0.6362, 0.708, 0.3462], ["Mn", "1a", 0.8566, 0.2792, 0.1353], ["Cr", "1a", 0.359, 0.2761, 0.6346], ["P", "1a", 0.044, 0.7736, 0.5188], ["P", "1a", 0.2444, 0.4785, 0.0239], ["P", "1a", 0.4575, 0.2101, 0.2437], ["P", "1a", 0.5417, 0.789, 0.7427], ["P", "1a", 0.7503, 0.5106, 0.9611], ["P", "1a", 0.9414, 0.2004, 0.4519], ["O", "1a", 0.0096, 0.555, 0.364], ["O", "1a", 0.0492, 0.8007, 0.7127], ["O", "1a", 0.0766, 0.3009, 0.0494], ["O", "1a", 0.1066, 0.1782, 0.4917], ["O", "1a", 0.188, 0.6105, 0.987], ["O", "1a", 0.2483, 0.9564, 0.5413], ["O", "1a", 0.2577, 0.0463, 0.0839], ["O", "1a", 0.2992, 0.3485, 0.8693], ["O", "1a", 0.3817, 0.8207, 0.7981], ["O", "1a", 0.4031, 0.653, 0.2245], ["O", "1a", 0.4497, 0.1703, 0.4068], ["O", "1a", 0.5078, 0.442, 0.3225], ["O", "1a", 0.5078, 0.5722, 0.689], ["O", "1a", 0.5624, 0.8244, 0.5744], ["O", "1a", 0.5919, 0.3265, 0.7669], ["O", "1a", 0.6144, 0.1799, 0.169], ["O", "1a", 0.6798, 0.6242, 0.1154], ["O", "1a", 0.7339, 0.0043, 0.4177], ["O", "1a", 0.7437, 0.973, 0.9108], ["O", "1a", 0.8289, 0.3991, 0.0088], ["O", "1a", 0.8841, 0.8053, 0.4746], ["O", "1a", 0.9139, 0.6987, 0.9474], ["O", "1a", 0.9283, 0.1706, 0.2545], ["O", "1a", 0.9552, 0.4017, 0.6035]], "relaxed_in": "r²SCAN+U (U = 1.7 eV on Mn and 1 eV on Cr)", "starting_structure": "a calculated one from the Alexandria database"}, "values": {"electron_mass_mₑ": 5.8, "electron_masses_by_direction_mₑ": {"at 2° from b": 2.5, "at 18° from the normal to the bc plane": 12, "at 2° from the normal to the ab plane": 36}, "electron_density_of_states_mass_mₑ": 4.7, "effective_density_of_conduction_states_at_300_K_per_cm3": 2.6e+20, "conduction_bottom_at": "zone-boundary point k = (0.5, −0.5, 0)", "distance_to_the_next_conduction_band_of_its_spin_eV": 0.14, "distance_to_the_conduction_bottom_of_the_other_spin_eV": 0.49, "hole_mass_mₑ": 4.0, "hole_masses_by_direction_mₑ": {"at 5° from the normal to the ac plane": 2.5, "at 19° from a": 3.4, "at 20° from c": 17}, "hole_density_of_states_mass_mₑ": 3.3, "effective_density_of_valence_states_at_300_K_per_cm3": 1.5e+20, "valence_top_at": "zone-boundary point k = (0, 0.5, −0.5)", "distance_to_the_next_valence_band_of_its_spin_eV": 0.26, "distance_to_the_valence_top_of_the_other_spin_eV": 0.11}, "ground_state": {"method": "r²SCAN+U", "program": "dft", "energy_above_hull_meV_per_atom": 48, "magnetic_order": "ferrimagnetic"}, "notes_on_the_results": {"notes": ["HSE06 puts the conduction bottom at zone-boundary point k = (0, 0.5, 0), so the electrons' masses may differ from these.", "HSE06 puts the valence top at zone-boundary point k = (0.5, −0.5, 0), so the holes' masses may differ from these.", "The gap of these bands, 0.45 eV, is well under HSE06's, 2.11, but HSE06 can overstate the gaps of such compounds, so either may be the nearer.", "The real crystal may be a metal, without these band edges.", "The remaining notes are on the crystal's structure and ground state.", "The crystal's relaxation began in space group R3 with 36 atoms in the primitive cell, and didn't keep that symmetry.", "The crystal has moments on Cu, which has no U, and in our tests on such compounds the gap in r²SCAN+U was typically a third of HSE06's."], "on_the_method": {"known_error": "We have no test on magnets or on bands as narrow as its electrons' and holes', whose masses depend strongly on the functional and the U, and whose real carriers often hop as small polarons."}}, "run_times": {"this_property": ["r²SCAN+U single point with band energies, 5 runs (36 atoms, 5×5×5 k-mesh, spin-polarised): from 2.3 min (bands at 63 k-points) to 6.1 min (bands at 320 k-points) on 16 vCPUs (AMD EPYC), summing to 22 min.", "BoltzTraP2, band interpolation and Boltzmann transport (36 atoms, 7 bands, 545 irreducible k-points): 6 s on 4 vCPUs (AMD EPYC).", "Together these used 5.9 vCPU-hours."]}}